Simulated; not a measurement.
{"formula": "SrLaGa", "space_group": "Cmcm", "property": "electric field gradients and quadrupole couplings", "method": {"name": "r²SCAN", "program": "dft", "known_error": "In our tests on 74 crystals, none a known magnet or with a U, 83 quadrupole couplings lay typically 10% from the measured ones, but small ones can be far off, and in four salts with nearly degenerate d orbitals Fe's Mössbauer splittings were mostly 1.6 to 3 times too large."}, "notes": ["The gradients are for atoms at rest. Vzz is the tensor's principal value of largest size. A coupling is the size of eQVzz/h, for the isotope's tabulated quadrupole moment Q (Stone, IAEA, INDC(NDS)-0833, 2021).", "The gradients are those of the magnetic state, whose order, uneven filling of the orbitals or slight distortion can give a site a gradient or an asymmetry that the structure's symmetry forbids. Where it makes a site's atoms differ, the largest is given. An NQR line leaves out the hyperfine field of that order, which would split it."], "caution": "Some of these results are doubtful; see the notes after them.", "values": {"sites": {"Sr": {"Vzz_1e21_V_per_m2": 3.13, "asymmetry": 0.88, "isotope": "87Sr", "quadrupole_coupling_size_MHz": 23.1, "highest_NQR_line_MHz": 3.6}, "La": {"Vzz_1e21_V_per_m2": 8.6, "asymmetry": 0.39, "isotope": "139La", "quadrupole_coupling_size_MHz": 42.8, "highest_NQR_line_MHz": 9.04}, "Ga": {"Vzz_1e21_V_per_m2": -3.76, "asymmetry": 0.12, "Vzz_axis": "along a", "isotope": "69Ga", "quadrupole_coupling_size_MHz": 15.5, "highest_NQR_line_MHz": 7.79}}}, "structure": {"cell": {"a": 4.566, "b": 22.749, "c": 4.279}, "sites": [["Sr", "4c", 0, 0.1863, 0.25], ["La", "4c", 0, 0.4306, 0.25], ["Ga", "4c", 0, 0.034, 0.25]], "relaxed_in": "r²SCAN", "starting_structure": "a calculated one from the Alexandria database"}, "ground_state": {"method": "r²SCAN", "program": "dft", "energy_above_hull_meV_per_atom": null, "magnetic_order": "antiferromagnetic"}, "notes_on_the_results": {"notes": ["By Löwdin's projections, Ga's p orbital along the axis of Vzz holds 0.84 electrons, and the two across it 0.77 each on average. These counts move charge from anions to cations, so they compare only between sites with like neighbours, and to about 0.03 electron. In our tests an imbalance of under 0.2 electron followed the gradient poorly.", "At Sr and La, a coarser mesh of k-points may change the gradient by up to a quarter, or by 0.04 × 10²¹ V/m² where it is small.", "Where the asymmetry is near 1, Vzz's sign and axis say little.", "The remaining notes are on the crystal's structure and ground state.", "Each spin is spread over several atoms or lies between them. The spin density's absolute value adds up to 0.80 μB per formula unit, and the moments within atomic spheres, without their signs, to 0.04. The state that counts as parallel spins has a net moment of 0.88 μB per formula unit. DFT often gives a metal weak moments that the real one lacks, so this one's may not be real.", "In its magnetic order, a distortion shifts atoms by up to 0.01 Å, which is averaged out in the structure that is given."]}, "run_times": {"this_property": ["r²SCAN single point with electric field gradients, 2 runs (12 atoms, spin-polarised): 11 min (192 k-points) and 33 min (400 k-points) on 4 vCPUs (Intel Xeon).", "r²SCAN single point with electric field gradients, 2 runs (12 atoms, spin-polarised): 5.2 min (192 k-points) and 10 min (400 k-points) on 16 vCPUs (Intel Xeon).", "r²SCAN single point (12 atoms, 240 k-points, spin-polarised): 9.4 min on 16 vCPUs (Intel Xeon).", "Together these used 9.5 vCPU-hours."]}}